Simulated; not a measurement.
{"formula": "LiEuTiO4", "space_group": "Pbcm", "property": "Bader charges", "method": {"name": "r²SCAN, with Bader's analysis of the density", "program": "our DFT code", "known_error": "In our tests on over 100 crystals, our DFT code's and VASP's mean charges of an element differed by 0.01 e in the median, and by about 0.3 e at most, in perchlorates, where our DFT code's match a calculation with all the electrons."}, "notes": ["Sites are numbered by element in the order of the structure's list, and are given only where an element's atoms differ by 0.05 e or more.", "A Bader charge is not an oxidation state: in a salt it's usually smaller, and in an alloy it also counts how the atoms share the space.", "Our own script averages the atoms' charges, and gives any maximum of the density on a bond between two like atoms of a non-metal or metalloid to those atoms.", "The remaining notes are on the crystal's structure and ground state.", "r²SCAN puts Eu's filled 4f levels too high, which narrows the gap of a compound of divalent Eu or closes it, and its volume can be 5% too small. It also binds trivalent Eu too weakly, by about 0.6 eV for each Eu atom beyond its usual error, in our test against measurement.", "Beside the open 4f shell of trivalent Ce, Eu or Yb, the gap in r²SCAN usually opens at the 4f levels, and was 4 to 8 times too narrow in our tests on five oxides.", "r²SCAN can choose the wrong magnetic order, or give one to a crystal that really has none."], "caution": "The crystal's structure or ground state is in some doubt; see the notes after the results.", "structure": {"cell": {"a": 11.447, "b": 5.384, "c": 5.307}, "sites": [["Li", "4c", -0.0135, 0.25, 0], ["Eu", "4d", 0.3813, 0.5221, 0.25], ["Ti", "4d", 0.2122, 0.0081, 0.25], ["O", "4c", 0.2615, 0.25, 0], ["O", "4c", 0.7649, 0.25, 0], ["O", "4d", 0.0581, 0.0245, 0.25], ["O", "4d", 0.4239, 0.9453, 0.25]], "relaxed_in": "r²SCAN", "starting_structure": "a measured one from the Crystallography Open Database"}, "values": {"mean_charges_e": {"Li": 0.9, "Eu": 2.06, "Ti": 2.31, "O": -1.32}, "charges_of_unlike_sites_e": {"O1": -1.28, "O2": -1.28, "O3": -1.33, "O4": -1.38}, "mean_basin_volumes_Å3": {"Li": 3.1, "Eu": 14.8, "Ti": 7.0, "O": 14.2}}, "ground_state": {"method": "r²SCAN", "program": "our DFT code", "energy_above_hull_meV_per_atom": 50, "magnetic_order": "ferromagnetic", "kind_of_order_is_decided_in_this_method": false}, "notes_on_the_results": {"notes": ["The remaining notes are on the crystal's structure and ground state.", "Its Eu has a moment of about 6 μB, which marks it as trivalent, or nearly so. The real trivalent ion has no moment in its ground state, since its orbital moment, which is left out here, cancels its spin. r²SCAN also puts its one empty majority-spin 4f level at or just above the Fermi level, which closes any real gap or makes it far too narrow.", "The magnetic order is undecided, since the lowest states are too close to rank with confidence."]}, "run_times": {"this_property": ["Our DFT code, r²SCAN single point with Bader charges (28 atoms, 320 k-points, spin-polarised): 2.0 min on 16 vCPUs (AMD EPYC)."]}}